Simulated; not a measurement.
{"material": "amorphous Al₀.₆Ta₀.₄O₁.₆₃N₀.₁₈ on monolayer MoTe₂", "family": "amorphous insulators on monolayer channels", "design": {"channel": "MoTe2", "host": "Al", "guest": "Ta", "share": 0.4, "nitrogen": 0.1}, "what": "one cell of amorphous Al₀.₆Ta₀.₄O₁.₆₃N₀.₁₈", "formula": "Al24Ta16N8O64", "method": "Quenched from the melt with the learned potential PET-MAD, which also gave the vibrations, and relaxed with its cell in r²SCAN (our DFT code). The gap with vibrations is from one snapshot, so its difference from the gap at rest is noisy. A gap is at Γ. It passes over one filled level for every 20 anions, and up to as many empty ones that are spread over fewer than ten atoms. The optical permittivity is from r²SCAN in VASP.", "check_against_measurements": {"summary": "This method failed its check, against 20 barriers for holes by photoemission on MoS₂ and WS₂ of one or more layers. A change of insulator was 1.31 eV off (root mean square), where 0.5 was allowed and predicting no change gives 1.28. The values were 1.0 eV off, and the worst, one each of TiO₂ and ZnO, 2.5 eV. Three changes of channel on silica were 0.95 eV off, against 0.57. Six conduction edges by internal photoemission were from 0.4 eV too low to 1.4 eV too high. These figures are from before hydrogen was tethered to the anions in the melt. The channel's gap, which the barrier for electrons subtracts, is unchecked, as are the density, the permittivity and the bonds.", "properties": {}}, "caveats": ["By our own rule, a cell is partly crystallised if its cations' strongest Bragg peak is over half a perfect crystal's. Glassy ones have 0.15 to 0.4 of it, and some lie between.", "The hybrid's gaps of these glasses can miss those of real films by about 2 eV either way. Silica's is 9.9 eV against a measured 8.9 (Afanas'ev and Stesmans, 2000)."], "quench_ps": 14.4, "partly_crystallised": false, "density_g_cm3": 5.524, "optical_permittivity_zz": 3.658, "gap_ev": {"r2scan": 3.786, "hse06": 4.736, "dielectric_dependent_pbe0": 5.716, "dielectric_dependent_pbe0_with_vibrations": 5.563}, "cations": {"Al": {"anions_around": 4.542, "median_bond_angstrom": 1.816}, "Ta": {"anions_around": 5.75, "median_bond_angstrom": 1.974}}, "largest_force_left_ev_angstrom": 0.057, "structure_from_learned_potential": {"lattice_angstrom": [[11.261, 0.0, 0.0], [0.0, 11.261, 0.0], [0.0, 0.0, 11.261]], "sites_fractional": [["O", 0.9715, 0.0589, 0.0217], ["O", 0.9347, 0.1323, 0.7776], ["O", 0.8187, 0.5294, 0.854], ["O", 0.5452, 0.2272, 0.6851], ["Al", 0.4527, 0.0187, 0.3894], ["Al", 0.7527, 0.0784, 0.4451], ["Al", 0.4175, 0.1992, 0.7621], ["Al", 0.5453, 0.2318, 0.3492], ["O", 0.7121, 0.7106, 0.487], ["O", 0.139, 0.838, 0.3425], ["N", 0.0663, 0.6915, 0.9135], ["Ta", 0.6565, 0.3264, 0.6191], ["O", 0.8574, 0.1878, 0.4049], ["O", 0.8096, 0.9407, 0.3979], ["O", 0.2284, 0.0509, 0.1705], ["Ta", 0.8237, 0.0052, 0.7296], ["Al", 0.7028, 0.648, 0.8333], ["O", 0.5732, 0.3173, 0.225], ["N", 0.206, 0.9929, 0.9175], ["Al", 0.2295, 0.3497, 0.4332], ["O", 0.6398, 0.6372, 0.9838], ["Al", 0.0588, 0.0684, 0.8876], ["O", 0.6219, 0.8816, 0.0446], ["Al", 0.928, 0.2873, 0.8037], ["O", 0.4252, 0.8853, 0.9299], ["O", 0.8893, 0.5334, 0.5355], ["Al", 0.3803, 0.8502, 0.5771], ["O", 0.5459, 0.5679, 0.4161], ["O", 0.1306, 0.5864, 0.4877], ["O", 0.4151, 0.1485, 0.3057], ["O", 0.5171, 0.3884, 0.936], ["O", 0.5997, 0.0831, 0.3986], ["O", 0.9953, 0.0105, 0.2716], ["Al", 0.8539, 0.4683, 0.996], ["O", 0.8677, 0.4306, 0.3096], ["O", 0.3521, 0.9971, 0.5131], ["N", 0.305, 0.7977, 0.1425], ["O", 0.9219, 0.757, 0.4347], ["O", 0.1973, 0.4431, 0.9074], ["Al", 0.5875, 0.4988, 0.0278], ["Ta", 0.5727, 0.6473, 0.5848], ["Ta", 0.0025, 0.5271, 0.4059], ["O", 0.7171, 0.4275, 0.0727], ["Ta", 0.0389, 0.6456, 0.0969], ["O", 0.8385, 0.8542, 0.6591], ["N", 0.3289, 0.615, 0.2963], ["O", 0.5932, 0.4692, 0.6401], ["O", 0.6319, 0.3018, 0.4589], ["Ta", 0.2935, 0.9462, 0.0595], ["O", 0.8245, 0.2237, 0.1689], ["Ta", 0.3598, 0.4109, 0.984], ["Al", 0.1958, 0.6045, 0.8815], ["Ta", 0.5751, 0.023, 0.9708], ["O", 0.0568, 0.8124, 0.1143], ["O", 0.9594, 0.6637, 0.6898], ["O", 0.0132, 0.413, 0.7456], ["O", 0.3484, 0.8457, 0.7302], ["Ta", 0.0052, 0.9141, 0.4059], ["Al", 0.6861, 0.2808, 0.1236], ["O", 0.4316, 0.8773, 0.3351], ["Ta", 0.7394, 0.7617, 0.0832], ["Al", 0.2601, 0.603, 0.5768], ["O", 0.0394, 0.2663, 0.1502], ["Al", 0.8779, 0.5073, 0.6998], ["O", 0.865, 0.6309, 0.0724], ["O", 0.2845, 0.7536, 0.5032], ["O", 0.8112, 0.3464, 0.6952], ["Ta", 0.2037, 0.0979, 0.5666], ["O", 0.3699, 0.3749, 0.3639], ["N", 0.2917, 0.2955, 0.0798], ["O", 0.2533, 0.4193, 0.5744], ["Ta", 0.9531, 0.7674, 0.8212], ["Al", 0.4304, 0.7535, 0.8372], ["O", 0.7568, 0.0884, 0.6034], ["O", 0.6414, 0.1558, 0.0371], ["Al", 0.3363, 0.9791, 0.8187], ["O", 0.5268, 0.8092, 0.5621], ["O", 0.5597, 0.6955, 0.7745], ["O", 0.1436, 0.2328, 0.6605], ["Al", 0.1183, 0.3444, 0.0308], ["Al", 0.9288, 0.207, 0.0501], ["Ta", 0.1854, 0.3842, 0.727], ["Al", 0.3364, 0.6462, 0.102], ["Al", 0.9796, 0.947, 0.1304], ["Al", 0.845, 0.7035, 0.5768], ["O", 0.841, 0.8824, 0.1167], ["O", 0.3099, 0.0931, 0.7082], ["O", 0.4318, 0.0558, 0.082], ["O", 0.702, 0.0065, 0.842], ["Al", 0.3401, 0.1622, 0.1671], ["O", 0.741, 0.6265, 0.6788], ["N", 0.4478, 0.5213, 0.1117], ["Ta", 0.4515, 0.5044, 0.299], ["N", 0.0721, 0.9973, 0.536], ["N", 0.0758, 0.3703, 0.3831], ["O", 0.345, 0.6481, 0.9215], ["O", 0.2062, 0.5678, 0.7266], ["Al", 0.7683, 0.7911, 0.3718], ["O", 0.8603, 0.3057, 0.945], ["O", 0.007, 0.4657, 0.0403], ["O", 0.705, 0.7355, 0.2421], ["O", 0.0728, 0.2371, 0.9156], ["Ta", 0.94, 0.2879, 0.3008], ["O", 0.3345, 0.323, 0.8054], ["O", 0.231, 0.1941, 0.4403], ["Ta", 0.2966, 0.7799, 0.3226], ["O", 0.9858, 0.9332, 0.8149], ["O", 0.7996, 0.7673, 0.891], ["O", 0.1997, 0.576, 0.0782], ["O", 0.4126, 0.6068, 0.6098], ["O", 0.4627, 0.0843, 0.8546], ["O", 0.0277, 0.6136, 0.2615]]}, "structure_after_r2scan": {"lattice_angstrom": [[11.061, 0.134, 0.032], [0.134, 11.062, 0.044], [0.032, 0.044, 11.497]], "sites_fractional": [["O", 0.9642, 0.0555, 0.0182], ["O", 0.9338, 0.1355, 0.7787], ["O", 0.812, 0.5256, 0.8559], ["O", 0.5366, 0.2296, 0.6754], ["Al", 0.4447, 0.0156, 0.3878], ["Al", 0.7457, 0.1049, 0.4452], ["Al", 0.4118, 0.1942, 0.7552], ["Al", 0.5247, 0.2347, 0.3601], ["O", 0.7132, 0.7129, 0.4867], ["O", 0.1442, 0.8447, 0.3461], ["N", 0.0576, 0.6927, 0.914], ["Ta", 0.6686, 0.307, 0.6148], ["O", 0.8793, 0.1883, 0.4052], ["O", 0.8035, 0.9562, 0.4055], ["O", 0.217, 0.0456, 0.1603], ["Ta", 0.8194, 0.0145, 0.7281], ["Al", 0.6991, 0.6463, 0.8342], ["O", 0.5689, 0.3259, 0.2412], ["N", 0.2024, 0.9892, 0.9161], ["Al", 0.2368, 0.3498, 0.4339], ["O", 0.6336, 0.6501, 0.989], ["Al", 0.0563, 0.0691, 0.8852], ["O", 0.6532, 0.9037, 0.0477], ["Al", 0.9328, 0.29, 0.8119], ["O", 0.4222, 0.8738, 0.9358], ["O", 0.8944, 0.5358, 0.5345], ["Al", 0.3784, 0.8519, 0.5845], ["O", 0.5626, 0.5669, 0.4037], ["O", 0.1301, 0.595, 0.478], ["O", 0.4061, 0.1411, 0.2936], ["O", 0.5125, 0.4103, 0.9282], ["O", 0.5869, 0.0819, 0.4033], ["O", 0.9857, 0.0038, 0.2592], ["Al", 0.8494, 0.4649, 0.9972], ["O", 0.868, 0.4366, 0.3092], ["O", 0.3471, 0.9971, 0.5136], ["N", 0.3341, 0.7892, 0.1654], ["O", 0.9218, 0.7641, 0.4365], ["O", 0.1903, 0.4484, 0.9039], ["Al", 0.5816, 0.5082, 0.0292], ["Ta", 0.5765, 0.6428, 0.5849], ["Ta", 0.0004, 0.5401, 0.3986], ["O", 0.7091, 0.4282, 0.0752], ["Ta", 0.0303, 0.6504, 0.0896], ["O", 0.831, 0.8595, 0.6597], ["N", 0.3281, 0.5973, 0.3127], ["O", 0.6141, 0.46, 0.6132], ["O", 0.6565, 0.2742, 0.4549], ["Ta", 0.2744, 0.9227, 0.061], ["O", 0.8166, 0.2227, 0.1781], ["Ta", 0.3545, 0.4269, 0.9833], ["Al", 0.1901, 0.6078, 0.8675], ["Ta", 0.5679, 0.0345, 0.9775], ["O", 0.119, 0.8336, 0.0934], ["O", 0.9631, 0.6663, 0.6881], ["O", 0.0109, 0.42, 0.7527], ["O", 0.3479, 0.8406, 0.7353], ["Ta", 0.0006, 0.922, 0.4023], ["Al", 0.6777, 0.2859, 0.1357], ["O", 0.4419, 0.8648, 0.3557], ["Ta", 0.7453, 0.7594, 0.0822], ["Al", 0.2598, 0.5996, 0.5712], ["O", 0.0368, 0.2626, 0.144], ["Al", 0.8735, 0.5062, 0.6988], ["O", 0.8531, 0.6132, 0.0704], ["O", 0.2825, 0.7545, 0.5141], ["O", 0.8145, 0.344, 0.7014], ["Ta", 0.1973, 0.0989, 0.5674], ["O", 0.3983, 0.3548, 0.3921], ["N", 0.2896, 0.2994, 0.0728], ["O", 0.249, 0.4209, 0.5711], ["Ta", 0.9453, 0.7694, 0.8159], ["Al", 0.4269, 0.7437, 0.8416], ["O", 0.7555, 0.1107, 0.6039], ["O", 0.6271, 0.1723, 0.0398], ["Al", 0.3347, 0.9743, 0.8236], ["O", 0.5278, 0.8071, 0.5756], ["O", 0.5536, 0.6772, 0.7738], ["O", 0.136, 0.2373, 0.6564], ["Al", 0.118, 0.3409, 0.0247], ["Al", 0.9175, 0.201, 0.0602], ["Ta", 0.1841, 0.3859, 0.7251], ["Al", 0.3258, 0.6304, 0.146], ["Al", 0.0036, 0.9419, 0.1216], ["Al", 0.8473, 0.7074, 0.5768], ["O", 0.9026, 0.8224, 0.0964], ["O", 0.3041, 0.0868, 0.708], ["O", 0.4252, 0.0474, 0.078], ["O", 0.6993, 0.0213, 0.8397], ["Al", 0.3308, 0.1555, 0.1565], ["O", 0.7443, 0.6279, 0.6802], ["N", 0.446, 0.5169, 0.1206], ["Ta", 0.4659, 0.4899, 0.3054], ["N", 0.0635, 0.0017, 0.5336], ["N", 0.0865, 0.383, 0.3695], ["O", 0.3406, 0.6306, 0.9098], ["O", 0.2029, 0.5717, 0.718], ["Al", 0.7636, 0.8055, 0.3782], ["O", 0.8614, 0.3039, 0.9521], ["O", 0.0077, 0.4695, 0.0417], ["O", 0.7164, 0.7601, 0.2409], ["O", 0.0775, 0.2385, 0.9065], ["Ta", 0.9495, 0.2934, 0.2989], ["O", 0.33, 0.3219, 0.7999], ["O", 0.2259, 0.1932, 0.4407], ["Ta", 0.303, 0.7739, 0.335], ["O", 0.9816, 0.9347, 0.811], ["O", 0.7916, 0.7685, 0.8876], ["O", 0.1944, 0.5782, 0.0862], ["O", 0.4183, 0.591, 0.5932], ["O", 0.4597, 0.0821, 0.8523], ["O", 0.0166, 0.6334, 0.2537]]}, "run_times": ["r²SCAN and HSE06 on the channel in our DFT code, 2 runs (3 to 12 atoms): 17 to 235 s each on 16 vCPUs (AMD EPYC, Intel Xeon).", "melt, quench and vibrations of the glass with PET-MAD, 6 runs (112 atoms): 1,071 to 1,195 s each on 4 vCPUs (Intel Xeon).", "r²SCAN relaxation of the glass in our DFT code, 6 runs (112 atoms): 168 to 369 s each on 16 vCPUs (AMD EPYC, Intel Xeon).", "levels of the glass in our DFT code, once with HSE06 and twice with dielectric-dependent PBE0, 6 runs (112 atoms): 182 to 324 s each on 16 vCPUs (AMD EPYC).", "melt and quench of the film with PET-MAD, 16 runs (166 atoms): 1,031 to 3,169 s each on 4 vCPUs (AMD EPYC, Intel Xeon).", "relaxation of the sheet on the film with PET-MAD and D3, 16 runs (202 atoms): 475 to 1,408 s each on 4 vCPUs (AMD EPYC, Intel Xeon).", "r²SCAN+rVV10 relaxation of the stack in our DFT code, 16 runs (202 atoms): 98 to 192 s each on 16 vCPUs (AMD EPYC, Intel Xeon)."]}